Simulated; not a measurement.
{"formula": "Sr2TiO4", "space_group": "I4/mmm", "property": "infrared spectrum", "method": {"name": "r²SCAN, from the harmonic vibrations at Γ and the Born charges", "program": "dft", "known_error": "In our tests of r²SCAN on 200 measured infrared and Raman lines of 41 crystals, half of the frequencies were within 1.6% and nine in ten within 7%, soft ones worst, but no intensity was compared with a measurement."}, "notes": ["By symmetry, the optical modes are 2A1g + 2Eg, seen in Raman spectra alone; 3A2u + 4Eu, seen in infrared spectra alone; and B2u, seen in neither.", "The lines are at their harmonic, transverse frequencies. Stability away from Γ wasn't calculated. Only some are described one by one, mostly the strongest. Intensities are areas, averaged over directions and for a mole of the formula as it's written. A relative one has the largest as 100, and is null where symmetry forbids the line. Brackets give the direction of the field that is absorbed. Only the main shares of the kinetic energy are given. A line with no motion named may still stretch bonds.", "The remaining notes are on the crystal's structure and ground state.", "The gap in r²SCAN is typically 20 to 30% too narrow, by our tests."], "caution": "The crystal's structure or ground state is in some doubt; see the notes after the results.", "values": {"infrared_active_lines": 7, "strongest_line_cm-1": 135, "its_intensity_km_per_mol": 4272, "total_intensity_km_per_mol": 9953, "highest_polar_longitudinal_frequency_cm-1": 727, "lines": [{"frequency_cm-1": 117, "symmetry": "Eg", "relative_intensity": null, "raman_active": true, "kinetic_energy": "Sr 99%"}, {"frequency_cm-1": 135, "symmetry": "Eu (⊥ c)", "relative_intensity": 100, "raman_active": false, "kinetic_energy": "O 78%, Sr 19%"}, {"frequency_cm-1": 188, "symmetry": "Eu (⊥ c)", "relative_intensity": 32, "raman_active": false, "kinetic_energy": "Ti 81%, Sr 18%"}, {"frequency_cm-1": 215, "symmetry": "A2u (∥ c)", "relative_intensity": 9, "raman_active": false, "kinetic_energy": "O 39%, Sr 38%, Ti 22%"}, {"frequency_cm-1": 242, "symmetry": "Eu (⊥ c)", "relative_intensity": 9, "raman_active": false, "kinetic_energy": "O 99%"}, {"frequency_cm-1": 349, "symmetry": "A2u (∥ c)", "relative_intensity": 52, "raman_active": false, "kinetic_energy": "Ti 53%, O 47%", "motion": "stretches Ti–O"}, {"frequency_cm-1": 546, "symmetry": "Eu (⊥ c)", "relative_intensity": 29, "raman_active": false, "kinetic_energy": "O 100%", "motion": "stretches Ti–O"}, {"frequency_cm-1": 564, "symmetry": "A1g", "relative_intensity": null, "raman_active": true, "kinetic_energy": "O 99%", "motion": "stretches Ti–O"}], "all_absorbing_lines_cm-1": [135, 188, 215, 242, 349, 490, 546], "their_relative_intensities": [100, 32, 9, 9, 52, 1, 29]}, "structure": {"cell": {"a": 3.889, "c": 12.586}, "sites": [["Sr", "4e", 0, 0, 0.3547], ["Ti", "2a", 0, 0, 0], ["O", "4c", 0, 0.5, 0], ["O", "4e", 0, 0, 0.1578]], "relaxed_in": "r²SCAN", "starting_structure": "a measured one from the Crystallography Open Database"}, "ground_state": {"method": "r²SCAN", "program": "dft", "energy_above_hull_meV_per_atom": 0, "magnetic_order": "none"}, "notes_on_the_results": {"notes": ["The measured lines, matched by symmetry and order, are as quoted by Fennie and Rabe (arXiv:cond-mat/0305266).", "The Born charges, as means over directions and each element's atoms, are 2.46 for Sr, 6.28 for Ti and −2.80 for O.", "The remaining notes are on the crystal's structure and ground state.", "Learned potentials relaxed some other structures of this formula and put them higher, and DFT didn't calculate them, so one may still be lower."]}, "run_times": {"this_property": ["r²SCAN DFPT Γ-point phonons, permittivity and Born charges with their ground state (7 atoms, 147 k-points, 256-point k-mesh for the field's response in a reduced basis): 11 min on 4 vCPUs (Intel Xeon)."]}}